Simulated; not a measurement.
{"material": "Y(0001) on VB(111) (CrB structure)", "family": "metal films on borides", "design": {"metal": "Y(0001)", "substrate": "VB(111)"}, "interface": "Y(0001) on VB(111) (CrB structure)", "metal_structure": "hcp", "model": "A clean film on a clean face, at 0 K. It is strained to a common cell with at least six of its atoms to a layer, and never to a smaller one or a multiple of that, even where the two lattices match, so it usually meets the face at many different sites. The work of adhesion is the work to part them, or twice the metal's surface energy if that is less. The contact angle follows from it by the Young–Dupré equation.", "method": "r²SCAN+rVV10 with PAW at 450 eV, in the DFT code. The learned potential PET-MAD searched for the face's reconstruction and the film's placing, and DFT relaxed the lowest that it found, with the ceramic's lower half held and the film's outer layers rigid. There is no dipole correction. Each material's crystal and surface energy, and an insulator's band edges, were calculated once beforehand, and aren't among this design's timed runs.", "check_against_measurements": {"summary": "The work of adhesion was compared with published wetting, mostly read at second hand (Samsonov 1973, Passerone 2006 and 2007, and others). Nearly all is of liquid drops, whose works were divided by 0.78, the median ratio of the liquids' measured tensions to the calculated surface energies. On 18 pairs, changes were 1.21 J/m² off, against 1.36 for predicting none. All 18 were calculated to wet fully, though 13 were measured at over 90°, perhaps on oxidised faces. Each value is then twice the metal's surface energy, whatever the substrate. With one disputed pair, Cu on TiB₂, the method is no better than predicting no change. The height is unchecked. Those pairs are all on TiB₂, ZrB₂ and HfB₂, so the other borides are unchecked, as are films of Sb, Bi and compounds.", "properties": {"work of adhesion": {"bar": "missed, with an error in a change of 1.21 J/m² where at most 0.45 was allowed, and 55% of signs right where 80% were needed", "least_change_taken_as_resolved": "1.3 J/m²"}}}, "work_of_adhesion_J_per_m2": 2.42, "work_to_part_J_per_m2": 3.58, "work_to_part_before_sides_relax_J_per_m2": 3.76, "work_to_part_by_PET_MAD_J_per_m2": 3.16, "given_back_as_sides_relax_J_per_m2": {"film": 0.11, "ceramic": 0.07}, "contact_angle_degrees": 0, "metal_surface_energy_J_per_m2": 1.21, "ceramic_surface_energy_mean_of_both_faces_J_per_m2": 3.82, "first_layer_above_highest_ceramic_atom_angstrom": 2.06, "first_layer_to_nearest_ceramic_atom": {"Y–B": {"least_angstrom": 2.41, "mean_angstrom": 2.61, "film_atoms": 6, "film_atoms_near_the_least": 5, "near_means_within_angstrom": 0.35}, "Y–V": {"least_angstrom": 2.82, "mean_angstrom": 3.06, "film_atoms": 6, "film_atoms_near_the_least": 5, "near_means_within_angstrom": 0.35}}, "in_the_top_angstrom_of_a_cell_of_the_bare_face": "2 B and 2 V", "area_angstrom2": 69.9, "film_principal_strains": [0.06, -0.0557], "angle_as_laid_between_film_shortest_in_plane_bond_and_face_shortest_repeat_degrees": 10.5, "k_mesh": [4, 3, 1], "crystals": ["VB is indexed in Cmcm, with a = 3.025 Å, b = 7.993 Å, c = 2.954 Å, as DFT relaxed it. It started from the Crystallography Open Database's entry 2107291, which PET-MAD relaxed first."], "structure_relaxed_by_PET_MAD": {"cell_angstrom": [[-5.344, -4.091, 0.0], [6.405, -8.181, 0.0], [0.0, 0.0, 30.747]], "elements": ["B", "B", "B", "B", "V", "V", "V", "V", "V", "V", "V", "V", "B", "B", "B", "B", "B", "B", "B", "B", "V", "V", "V", "V", "V", "V", "V", "V", "B", "B", "B", "B", "B", "B", "B", "B", "V", "V", "V", "V", "V", "V", "V", "V", "B", "B", "B", "B", "B", "B", "B", "B", "V", "V", "V", "V", "V", "V", "V", "V", "B", "B", "B", "B", "B", "B", "B", "B", "V", "V", "V", "V", "V", "V", "V", "V", "B", "B", "B", "B", "Y", "Y", "Y", "Y", "Y", "Y", "Y", "Y", "Y", "Y", "Y", "Y", "Y", "Y", "Y", "Y", "Y", "Y", "Y", "Y", "Y", "Y", "Y", "Y"], "positions_angstrom": [[-1.04, -4.562, 5.5], [0.031, -0.472, 5.5], [2.163, -8.653, 5.5], [3.233, -4.562, 5.5], [2.108, -6.495, 5.672], [-2.165, -6.495, 5.672], [-1.094, -2.404, 5.672], [1.038, -10.585, 5.672], [0.04, -8.119, 6.098], [1.111, -4.029, 6.098], [-3.163, -4.029, 6.098], [4.313, -8.119, 6.098], [-0.072, -5.905, 6.079], [0.999, -1.814, 6.079], [3.131, -9.995, 6.079], [4.201, -5.905, 6.079], [-0.992, -6.721, 7.49], [0.078, -2.63, 7.49], [2.21, -10.811, 7.49], [3.281, -6.721, 7.49], [-1.103, -4.514, 7.68], [-0.032, -0.424, 7.68], [2.1, -8.605, 7.68], [3.17, -4.514, 7.68], [1.102, -6.159, 8.067], [-3.171, -6.159, 8.067], [-2.1, -2.068, 8.067], [0.032, -10.249, 8.067], [-0.067, -8.035, 8.267], [1.004, -3.944, 8.267], [-3.27, -3.944, 8.267], [4.206, -8.035, 8.267], [0.066, -4.767, 9.541], [-4.208, -4.767, 9.541], [3.268, -8.857, 9.541], [-1.005, -8.857, 9.541], [-1.104, -6.646, 9.714], [-0.034, -2.555, 9.714], [2.098, -10.736, 9.714], [3.169, -6.646, 9.714], [2.179, -4.201, 10.132], [-2.101, -4.2, 10.133], [5.374, -8.285, 10.138], [1.109, -8.288, 10.135], [1.011, -6.081, 10.3], [-3.268, -6.081, 10.294], [-2.206, -1.99, 10.296], [-0.069, -10.171, 10.302], [0.069, -6.904, 11.576], [1.139, -2.809, 11.581], [-3.136, -2.808, 11.602], [4.339, -6.897, 11.615], [-0.027, -4.685, 11.761], [-4.299, -4.688, 11.775], [3.179, -8.78, 11.794], [-1.094, -8.782, 11.778], [2.171, -6.333, 12.213], [-2.103, -6.339, 12.176], [-1.025, -2.242, 12.144], [1.105, -10.416, 12.177], [2.066, -4.13, 12.344], [-2.208, -4.134, 12.352], [5.272, -8.216, 12.366], [1.002, -8.217, 12.361], [1.148, -4.929, 13.708], [-3.108, -4.97, 13.733], [4.374, -9.057, 13.767], [0.087, -9.009, 13.789], [-0.027, -6.796, 13.716], [1.047, -2.721, 13.77], [-3.219, -2.75, 13.83], [4.259, -6.83, 13.83], [-1.033, -4.389, 14.135], [0.054, -0.266, 14.186], [2.192, -8.467, 14.215], [3.236, -4.406, 14.147], [2.049, -6.252, 14.475], [-2.121, -6.323, 14.38], [-1.041, -2.233, 14.24], [1.057, -10.359, 14.305], [-0.38, -7.583, 16.424], [-4.317, -8.438, 16.296], [1.406, -10.491, 16.75], [-2.145, -10.917, 16.749], [3.409, -13.199, 16.405], [-0.397, -13.852, 16.521], [-0.566, -10.003, 19.663], [-4.371, -10.717, 19.572], [1.513, -12.799, 19.517], [-2.186, -13.419, 19.588], [-2.718, -7.354, 19.448], [-0.098, -16.19, 19.437], [-0.705, -7.922, 22.405], [-4.444, -8.604, 22.405], [1.43, -10.649, 22.405], [-2.309, -11.331, 22.405], [3.565, -13.376, 22.405], [-0.174, -14.058, 22.405], [-0.528, -9.967, 25.247], [-4.267, -10.649, 25.247], [1.607, -12.694, 25.247], [-2.132, -13.376, 25.247], [-2.663, -7.24, 25.247], [0.003, -16.103, 25.247]]}, "structure_relaxed_by_DFT": {"cell_angstrom": [[-5.344, -4.091, 0.0], [6.405, -8.181, 0.0], [0.0, 0.0, 30.747]], "elements": ["B", "B", "B", "B", "V", "V", "V", "V", "V", "V", "V", "V", "B", "B", "B", "B", "B", "B", "B", "B", "V", "V", "V", "V", "V", "V", "V", "V", "B", "B", "B", "B", "B", "B", "B", "B", "V", "V", "V", "V", "V", "V", "V", "V", "B", "B", "B", "B", "B", "B", "B", "B", "V", "V", "V", "V", "V", "V", "V", "V", "B", "B", "B", "B", "B", "B", "B", "B", "V", "V", "V", "V", "V", "V", "V", "V", "B", "B", "B", "B", "Y", "Y", "Y", "Y", "Y", "Y", "Y", "Y", "Y", "Y", "Y", "Y", "Y", "Y", "Y", "Y", "Y", "Y", "Y", "Y", "Y", "Y", "Y", "Y"], "positions_angstrom": [[-1.04, -4.562, 5.5], [0.031, -0.472, 5.5], [2.163, -8.653, 5.5], [3.233, -4.562, 5.5], [2.108, -6.495, 5.672], [-2.165, -6.495, 5.672], [-1.094, -2.404, 5.672], [1.038, -10.585, 5.672], [0.04, -8.119, 6.098], [1.111, -4.029, 6.098], [-3.163, -4.029, 6.098], [4.313, -8.119, 6.098], [-0.072, -5.905, 6.079], [0.999, -1.814, 6.079], [3.131, -9.995, 6.079], [4.201, -5.905, 6.079], [-0.992, -6.721, 7.49], [0.078, -2.63, 7.49], [2.21, -10.811, 7.49], [3.281, -6.721, 7.49], [-1.103, -4.514, 7.68], [-0.032, -0.424, 7.68], [2.1, -8.605, 7.68], [3.17, -4.514, 7.68], [1.102, -6.159, 8.067], [-3.171, -6.159, 8.067], [-2.1, -2.068, 8.067], [0.032, -10.249, 8.067], [-0.067, -8.035, 8.267], [1.004, -3.944, 8.267], [-3.27, -3.944, 8.267], [4.206, -8.035, 8.267], [0.066, -4.767, 9.541], [-4.208, -4.767, 9.541], [3.268, -8.857, 9.541], [-1.005, -8.857, 9.541], [-1.104, -6.646, 9.714], [-0.034, -2.555, 9.714], [2.098, -10.736, 9.714], [3.169, -6.646, 9.714], [2.18, -4.198, 10.118], [-2.098, -4.194, 10.118], [5.377, -8.28, 10.135], [1.11, -8.284, 10.128], [1.01, -6.079, 10.302], [-3.268, -6.077, 10.289], [-2.204, -1.985, 10.297], [-0.071, -10.169, 10.308], [0.074, -6.905, 11.57], [1.142, -2.812, 11.561], [-3.135, -2.808, 11.588], [4.343, -6.897, 11.616], [-0.027, -4.687, 11.757], [-4.299, -4.69, 11.764], [3.18, -8.779, 11.792], [-1.09, -8.779, 11.78], [2.174, -6.328, 12.189], [-2.102, -6.333, 12.146], [-1.023, -2.233, 12.134], [1.11, -10.409, 12.167], [2.069, -4.128, 12.33], [-2.206, -4.132, 12.334], [5.279, -8.214, 12.373], [1.004, -8.213, 12.359], [1.151, -4.921, 13.709], [-3.111, -4.967, 13.726], [4.369, -9.065, 13.785], [0.095, -9.001, 13.803], [-0.016, -6.791, 13.71], [1.054, -2.724, 13.72], [-3.217, -2.753, 13.782], [4.27, -6.824, 13.826], [-1.025, -4.398, 14.104], [0.076, -0.268, 14.182], [2.216, -8.462, 14.195], [3.242, -4.39, 14.138], [2.077, -6.235, 14.448], [-2.123, -6.324, 14.34], [-1.028, -2.257, 14.25], [1.09, -10.359, 14.303], [-0.395, -7.588, 16.386], [-4.381, -8.386, 16.269], [1.364, -10.462, 16.757], [-2.231, -10.922, 16.754], [3.428, -13.22, 16.373], [-0.407, -13.828, 16.518], [-0.595, -9.999, 19.585], [-4.44, -10.742, 19.487], [1.494, -12.824, 19.45], [-2.197, -13.428, 19.544], [-2.775, -7.402, 19.364], [-0.122, -16.219, 19.35], [-0.672, -7.91, 22.318], [-4.412, -8.592, 22.318], [1.463, -10.638, 22.318], [-2.277, -11.319, 22.318], [3.598, -13.364, 22.318], [-0.142, -14.046, 22.318], [-0.495, -9.956, 25.16], [-4.235, -10.638, 25.16], [1.64, -12.683, 25.16], [-2.1, -13.364, 25.16], [-2.63, -7.229, 25.16], [0.035, -16.092, 25.16]]}, "work_of_adhesion_is_capped": "The calculated work to part is larger than the metal's own work of cohesion, so the work of adhesion is the latter. The work to part is the interface's, and a margin of under about 0.1 J/m² doesn't settle which would break first.", "run_times": ["search of a film's placings with PET-MAD (104 atoms): 73 s on 16 vCPUs (AMD EPYC).", "r²SCAN+rVV10 relaxation of a slab, 5 runs (24 to 104 atoms): 26 to 364 s each on 16 vCPUs (AMD EPYC, Intel Xeon)."]}